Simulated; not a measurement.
{"formula": "La3SnTe2", "space_group": "Immm", "property": "Bader charges", "method": {"name": "r²SCAN+rVV10, with Bader's analysis of the density", "program": "our DFT code", "known_error": "In our tests on over 100 crystals, our DFT code's and VASP's mean charges of an element differed by 0.01 e in the median, and by about 0.3 e at most, in perchlorates, where our DFT code's match a calculation with all the electrons."}, "notes": ["A Bader charge is not an oxidation state: in a salt it's usually smaller, and in an alloy it also counts how the atoms share the space.", "Our own script averages the atoms' charges, and gives any maximum of the density on a bond between two like atoms of a non-metal or metalloid to those atoms.", "Electrons between the atoms, as in an electride, count as an atom's unless the density has a maximum there.", "The values leave out spin–orbit coupling."], "values": {"mean_charges_e": {"La": 1.53, "Sn": -1.8, "Te": -1.39}, "mean_basin_volumes_Å3": {"La": 25.0, "Sn": 45.2, "Te": 43.4}}, "structure": {"cell": {"a": 4.619, "b": 6.492, "c": 13.804}, "sites": [["La", "2a", 0, 0, 0], ["La", "4i", 0, 0, 0.3389], ["Sn", "2d", 0.5, 0, 0.5], ["Te", "4j", 0.5, 0, 0.168]], "relaxed_in": "r²SCAN+rVV10", "starting_structure": "a calculated one from the Alexandria database"}, "ground_state": {"method": "r²SCAN+rVV10", "program": "our DFT code", "energy_above_hull_meV_per_atom": 0, "magnetic_order": "none"}, "run_times": {"this_property": ["Our DFT code, r²SCAN+rVV10 single point with Bader charges (6 atoms, 480 k-points): 39 s on 4 vCPUs (AMD EPYC)."]}}